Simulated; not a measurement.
{"formula": "InGaSe3", "space_group": "Cmc2_1", "property": "effective masses", "method": {"name": "r²SCAN+rVV10 without spin–orbit coupling or phonons, as the bare bands' conductivity masses, averaged over each edge's carriers at 300 K", "program": "The DFT code and BoltzTraP2 26.3.1", "known_error": "In our tests against HSE06 with spin–orbit coupling, r²SCAN's mean masses were 8% off for the electrons of 12 semiconductors and 13% off for the holes of nine, which were mostly too light."}, "notes": ["The layers lie in the ac plane.", "A carrier's mass is the harmonic mean over directions.", "The distance to the next band is the least at one k-point, among the states within 0.1 eV of the edge.", "Spin–orbit coupling on its heavy atoms can change the masses markedly.", "Coordinates of k are in the reciprocal axes of the conventional cell.", "The remaining notes are on the crystal's structure and ground state.", "The gap in r²SCAN+rVV10 is typically 20 to 30% too narrow, by our tests."], "values": {"electron_mass_mₑ": 0.16, "electron_masses_by_direction_mₑ": {"along a": 0.14, "along b": 0.17, "along c": 0.17}, "electron_mass_within_layers_mₑ": 0.16, "electron_density_of_states_mass_mₑ": 0.15, "effective_density_of_conduction_states_at_300_K_per_cm3": 1.5e+18, "conduction_bottom_at": "Γ", "distance_to_the_next_conduction_band_eV": 0.64, "hole_mass_mₑ": 0.8, "hole_masses_by_direction_mₑ": {"along b": 0.46, "along a": 0.95, "along c": 2.0}, "hole_mass_within_layers_mₑ": 1.3, "hole_density_of_states_mass_mₑ": 2.7, "effective_density_of_valence_states_at_300_K_per_cm3": 1.1e+20, "valence_top_at": "near k = (0.15, 0.47, 0)", "distance_to_the_next_valence_band_eV": 0.05}, "structure": {"cell": {"a": 3.928, "b": 20.227, "c": 6.449}, "sites": [["In", "4a", 0, 0.1654, 0], ["Ga", "4a", 0, 0.383, 0.0587], ["Se", "4a", 0, 0.0632, 0.7089], ["Se", "4a", 0, 0.2778, 0.2459], ["Se", "4a", 0, 0.3993, 0.6953]], "relaxed_in": "r²SCAN+rVV10", "starting_structure": "a calculated one from the Alexandria database"}, "ground_state": {"method": "r²SCAN+rVV10", "program": "dft", "energy_above_hull_meV_per_atom": 0, "magnetic_order": "none"}, "run_times": {"this_property": ["r²SCAN+rVV10 single point with band energies, 6 runs (10 atoms, 36 k-points): from 10 s (bands at 62 k-points) to 43 s (bands at 251 k-points) on 16 vCPUs (AMD EPYC), summing to 2.9 min.", "r²SCAN+rVV10 single point with band energies (10 atoms, 36 k-points, bands at 1 k-point): 15 s on 4 vCPUs (AMD EPYC).", "BoltzTraP2, band interpolation and Boltzmann transport (10 atoms, 7 bands, 814 irreducible k-points): 39 s on 4 vCPUs (AMD EPYC).", "Together these used 50 vCPU-minutes."]}}